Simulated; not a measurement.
{"material": "Tm on 6H-SiC(000-1)", "family": "contacts to silicon carbide", "design": {"semiconductor": "6H-SiC", "face": "(000-1)", "contact": "Tm"}, "name": "Tm on 6H-SiC(000-1)", "semiconductor": "6H-SiC", "semiconductor_face": "(000-1)", "contact": "Tm", "contact_structure": "hcp", "contact_space_group": "P6_3/mmc", "spin": "none, so any magnetic order is left out", "terminating_element": null, "segregated_element": null, "method": "Periodic cells of alternating semiconductor and contact, each with two interfaces and its own orientation of the contact, which takes the strain. The learned potential PET-MAD chose each cell's endings and arrangement. Our DFT code then relaxed all but the semiconductor's middle in r²SCAN (PAW, 480 eV). A barrier joins r²SCAN's Fermi level to the bulk's HSE06 band edges through the electrostatic potential in that middle, with spin–orbit coupling in the valence edge. It is the named face's, and the interface energy is the mean of that face's and the opposite one's. The interface energy is against the bulk semiconductor and the strained contact, whose strain energy is the learned potential's, at the chemical potentials given, which are in the middle of any range that is left free, and against the pure element for any added atoms. That with no reservoir has each cell at the potentials that favour it least, of those that the two crystals allow. A relaxation has settled once its forces are under 0.12 eV/Å and the next step promises under 0.03 eV, or once they are under 0.35 eV/Å and two steps have gained under 0.03 eV.", "check_against_measurements": {"summary": "This method failed its comparison with measurements on such contacts. Against 8 published barriers of cleanly laid or reacted contacts on bare 6H-SiC, it was 0.39 eV off (root mean square), and 0.18 eV too high on average. Seven more, on oxygen-covered 3C-SiC, were 0.71 eV too low. Over all 15, the difference between two contacts was 0.51 eV off, which is worse than the 0.41 eV of predicting none, and had the right sign in only 12 of 23 pairs that differ by 0.2 eV or more. Most compounds, and interface energies, are unchecked. The calculated gaps are 0.11 to 0.14 eV under the measured ones in Hara's thesis (Kyoto University). So these values are this method's, and aren't known to be a real contact's.", "properties": {}}, "known_limit": "Where our DFT code holds a lanthanide's 4f shell in the core, it uses pslibrary's PAW files with an added f projector. That projector was set by agreement with VASP, so a repeat in VASP isn't wholly independent.", "notes": ["with one cell, the barrier is that of the arrangement found, and another search could give a different one", "on this polar face the barrier is rough, as the potential's slope in the semiconductor's middle is followed in a straight line to the face", "the 4f electrons of Tm are held in the core, as for a trivalent atom", "every interface is clean and at 0 K; the search lets the outer 3 to 4 Å of each crystal mix, which for a reactive metal can take up most or all of the contact, as that may be only 11 Å thick", "the search is short and can miss the lowest arrangement, and the barriers have no image lowering or band bending", "the k-mesh is shifted to leave out the zone's centre, so states at a band's very edge aren't sampled; a negative barrier means that the Fermi level lies in the band, and its size is rough", "VASP supplied the band edges' small steps from the k-mesh to the true extrema, and the spin–orbit shift", "the learned potential was given Y in place of Tm", "the search could add or remove outer atoms, so the element that meets the contact needn't be the one that usually ends this face"], "caution": "Some of these results are doubtful; see the notes after them.", "electron_barrier_eV": 1.96, "hole_barrier_eV": 0.95, "hse06_band_gap_eV": 2.91, "interface_energy_J_per_m2": 1.03, "interface_energy_with_no_reservoir_J_per_m2": 1.2, "values_are": "means over the cells", "cells_without_a_result": 0, "barrier_standard_error_eV": 0.27, "barrier_standard_error_is": "from the 0.27 eV by which such a contact's cells usually scatter", "chemical_potentials_against_the_elements_eV": {"Si": -0.36, "C": -0.36, "Tm": 0.0}, "cells": [{"contact_face": "(0001)", "contact_strains_percent": [-0.2, -0.2], "area_angstrom2": 32.8, "formula": "C29Si31Tm15", "electron_barrier_eV": 1.96, "hole_barrier_eV": 0.95, "interface_energy_J_per_m2": 1.03, "rough_electron_barrier_at_the_opposite_face_eV": 0.86, "depth_of_the_deepest_atom_whose_bonding_differs_from_the_bulks_angstrom": 5.1, "k_mesh": [6, 6, 1], "largest_force_eV_per_angstrom": 0.074, "relaxation_settled": true, "thickest_mixed_layer_angstrom": 0.0, "contact_atoms": 15, "contact_atoms_over_3.6_angstrom_from_the_semiconductors": 8, "structure_from_the_learned_potential": {"lattice_angstrom": [[6.153, 0.0, 0.0], [3.077, 5.329, 0.0], [0.211, -2.086, 34.303]], "species": ["Tm", "Tm", "Tm", "Tm", "Tm", "C", "Tm", "Si", "Si", "Si", "C", "C", "C", "C", "Si", "Si", "Si", "Si", "Si", "C", "C", "C", "C", "Si", "Si", "Si", "Si", "C", "C", "C", "C", "Si", "Si", "Si", "Si", "C", "C", "C", "C", "Si", "Si", "Si", "Si", "C", "C", "C", "C", "Si", "Si", "Si", "Si", "C", "C", "C", "C", "Si", "Si", "Si", "Si", "C", "C", "C", "C", "Si", "Si", "Si", "Tm", "Tm", "Tm", "Tm", "Tm", "Tm", "Tm", "Tm", "Tm"], "cartesian_positions_angstrom": [[7.936, 3.867, -13.663], [4.926, 2.16, -13.712], [1.884, 0.279, -13.624], [5.881, 0.219, -10.831], [3.102, 2.1, -10.698], [1.63, 0.666, -9.814], [6.03, 4.023, -9.989], [1.364, 0.775, -8.006], [2.65, 3.562, -8.198], [4.363, 0.639, -8.187], [4.315, 2.56, -8.535], [-0.201, -0.064, -7.355], [7.436, 2.55, -7.299], [5.93, 5.154, -7.285], [5.594, 3.218, -7.292], [-0.056, -0.022, -5.426], [1.529, 2.633, -5.373], [6.124, 5.327, -5.368], [4.675, 2.699, -5.262], [4.595, 0.891, -4.757], [6.213, 3.582, -4.654], [1.5, 0.863, -4.753], [3.071, 3.54, -4.768], [4.615, 0.888, -2.831], [6.153, 3.553, -2.831], [1.538, 0.888, -2.831], [3.077, 3.553, -2.831], [3.077, 1.776, -2.204], [4.615, 4.441, -2.204], [6.153, 1.776, -2.204], [7.692, 4.441, -2.204], [3.077, 1.776, -0.317], [4.615, 4.441, -0.317], [6.153, 1.776, -0.317], [7.692, 4.441, -0.317], [0.0, 0.0, 0.307], [1.538, 2.664, 0.307], [6.153, 5.329, 0.307], [4.615, 2.664, 0.307], [0.0, 0.0, 2.2], [1.538, 2.664, 2.2], [6.153, 5.329, 2.2], [4.615, 2.664, 2.2], [3.077, 1.776, 2.831], [4.615, 4.441, 2.831], [6.153, 1.776, 2.831], [7.692, 4.441, 2.831], [3.077, 1.768, 4.72], [4.619, 4.441, 4.719], [6.153, 1.775, 4.731], [7.688, 4.442, 4.72], [4.614, 0.885, 5.356], [6.153, 3.554, 5.352], [1.54, 0.885, 5.354], [3.076, 3.549, 5.334], [3.076, 3.546, 7.209], [6.153, 3.596, 7.254], [1.574, 0.863, 7.258], [4.58, 0.864, 7.261], [4.616, 2.664, 7.832], [7.689, 2.662, 7.832], [0.0, -0.009, 7.834], [3.077, -0.001, 7.926], [4.627, 2.712, 9.701], [7.678, 2.687, 9.7], [3.093, 5.256, 9.702], [3.09, 0.023, 10.434], [6.158, 1.757, 11.91], [3.078, 3.529, 11.934], [2.085, 1.73, 14.805], [5.156, 3.609, 14.79], [8.145, 5.328, 14.801], [6.141, 5.322, 17.728], [6.15, 1.793, 17.701], [3.089, 3.551, 17.727]]}, "structure_relaxed_in_r2scan": {"lattice_angstrom": [[6.153, 0.0, 0.0], [3.077, 5.329, 0.0], [0.209, -2.043, 33.458]], "species": ["Tm", "Tm", "Tm", "Tm", "Tm", "C", "Tm", "Si", "Si", "Si", "C", "C", "C", "C", "Si", "Si", "Si", "Si", "Si", "C", "C", "C", "C", "Si", "Si", "Si", "Si", "C", "C", "C", "C", "Si", "Si", "Si", "Si", "C", "C", "C", "C", "Si", "Si", "Si", "Si", "C", "C", "C", "C", "Si", "Si", "Si", "Si", "C", "C", "C", "C", "Si", "Si", "Si", "Si", "C", "C", "C", "C", "Si", "Si", "Si", "Tm", "Tm", "Tm", "Tm", "Tm", "Tm", "Tm", "Tm", "Tm"], "cartesian_positions_angstrom": [[7.981, 3.889, -13.481], [4.958, 2.105, -13.514], [1.888, 0.231, -13.256], [5.83, 0.171, -10.599], [3.136, 2.088, -10.577], [1.662, 0.606, -9.807], [6.038, 4.045, -9.954], [1.374, 0.767, -7.991], [2.639, 3.577, -8.217], [4.34, 0.632, -8.189], [4.349, 2.565, -8.561], [-0.204, -0.059, -7.353], [7.44, 2.549, -7.295], [5.925, 5.154, -7.26], [5.596, 3.208, -7.302], [-0.056, -0.021, -5.425], [1.528, 2.634, -5.372], [6.122, 5.323, -5.358], [4.672, 2.695, -5.263], [4.595, 0.888, -4.752], [6.208, 3.578, -4.651], [1.499, 0.866, -4.747], [3.069, 3.541, -4.765], [4.615, 0.888, -2.831], [6.153, 3.553, -2.831], [1.538, 0.888, -2.831], [3.077, 3.553, -2.831], [3.077, 1.776, -2.204], [4.615, 4.441, -2.204], [6.153, 1.776, -2.204], [7.692, 4.441, -2.204], [3.077, 1.776, -0.317], [4.615, 4.441, -0.317], [6.153, 1.776, -0.317], [7.692, 4.441, -0.317], [0.0, 0.0, 0.307], [1.538, 2.664, 0.307], [6.153, 5.329, 0.307], [4.615, 2.664, 0.307], [0.0, 0.0, 2.2], [1.538, 2.664, 2.2], [6.153, 5.329, 2.2], [4.615, 2.664, 2.2], [3.077, 1.776, 2.831], [4.615, 4.441, 2.831], [6.153, 1.776, 2.831], [7.692, 4.441, 2.831], [3.076, 1.771, 4.719], [4.62, 4.444, 4.718], [6.152, 1.775, 4.733], [7.687, 4.443, 4.718], [4.61, 0.886, 5.347], [6.154, 3.555, 5.346], [1.541, 0.886, 5.348], [3.077, 3.552, 5.321], [3.079, 3.554, 7.194], [6.153, 3.594, 7.248], [1.574, 0.866, 7.252], [4.576, 0.867, 7.25], [4.613, 2.666, 7.814], [7.696, 2.667, 7.812], [-0.003, -0.002, 7.813], [3.075, -0.002, 7.935], [4.581, 2.677, 9.674], [7.741, 2.698, 9.668], [3.063, 5.282, 9.671], [3.065, -0.006, 10.408], [6.168, 1.773, 11.797], [3.073, 3.563, 11.831], [2.12, 1.745, 14.561], [5.21, 3.639, 14.507], [8.199, 5.358, 14.594], [6.151, 5.347, 17.299], [6.165, 1.857, 17.26], [3.138, 3.594, 17.266]]}}], "notes_on_the_results": {"notes": ["the search could add or remove atoms at the chemical potentials given, as if from a reservoir, and the interface energy includes what that gained; had the two crystals been their only source, with pure elements left over, the same cells would give 1.20 J/m², or less if those elements reacted in turn", "the learned potential has this contact's own cell up to 4% from r²SCAN's, so its choice of cells, and the strain energy that the interface energy rests on, are less sure"]}, "run_times": ["structure search with the learned potential PET-MAD (75 atoms): 497 s on 16 vCPUs (AMD EPYC).", "r²SCAN relaxation in our DFT code (75 atoms): 192 s on 16 vCPUs (AMD EPYC).", "r²SCAN single point in our DFT code (75 atoms): 146 s on 16 vCPUs (AMD EPYC)."]}